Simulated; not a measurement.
{"formula": "NbFeOsAl", "space_group": "F-43m", "property": "refractive index and optical absorption", "method": {"name": "r²SCAN by independent particles, moved to HSE06's gap, without excitons, local fields, phonons or spin–orbit coupling", "program": "dft"}, "notes": ["The onsets share the error of HSE06's gap. In our tests on eight compounds of Cr, Fe, Co or Ni without moments, HSE06's gap was always wider than the measured one, by 0.5 to 2.3 eV, about as much as it lay above plain r²SCAN's.", "The remaining notes are on the crystal's structure and ground state.", "r²SCAN puts the magnetic metals Cr, Fe and Co too low in energy beside many of their compounds, so one that has been made can seem unstable, most of all where that element is among its competing phases.", "In an intermetallic compound, boride, carbide or silicide of a transition metal, the gap in r²SCAN can be too wide as well as too narrow."], "caution": "Some of these results are doubtful; see the notes after them.", "structure": {"cell": {"a": 6.063}, "sites": [["Nb", "4a", 0, 0, 0], ["Fe", "4c", 0.25, 0.25, 0.25], ["Os", "4d", 0.75, 0.75, 0.75], ["Al", "4b", 0.5, 0.5, 0.5]], "relaxed_in": "r²SCAN", "starting_structure": "a calculated one from the Open Quantum Materials Database"}, "values": {"refractive_index_at_long_wavelengths": 4.89, "electronic_permittivity": 24.0, "refractive_index_at_589_nm": 5.88, "abbe_number": null, "onset_of_direct_absorption_at_1_per_μm_eV": 0.96, "onset_above_band_gap_eV": 0.06, "onset_of_direct_absorption_at_10_per_μm_eV": 1.69, "direct_absorption_at_589_nm_per_μm": 29, "efficiency_of_an_ideal_solar_cell_0.5_μm_thick_by_direct_absorption_percent": 26.2}, "ground_state": {"method": "r²SCAN", "program": "dft", "energy_above_hull_meV_per_atom": 14, "magnetic_order": "none"}, "notes_on_the_results": {"notes": ["The shift to HSE06's gap, of 0.60 eV, is probably set by d or f levels. It would then be false for the other transitions, and this spectrum far from the real one.", "Every transition is moved up by 0.60 eV, which makes the least direct gap 0.93 eV, as in HSE06. The band gap in HSE06 is 0.90 eV, and without phonons nothing is absorbed between the two.", "The transition across r²SCAN's least direct gap, at X, is weak: its Kane energy 2|p|²/m is 0.47 eV, as a mean over polarisations. That is summed over the 2 transitions within about 0.03 eV of the lowest. The first transition at that point whose mean Kane energy is 1 eV or more lies 0.74 eV higher.", "Up to 8 eV, the mean ε₂, smoothed by 0.1 eV, has peaks of 48 at 3.3 eV and 12 at 6.2 eV.", "Light of 589 nm lies above the direct gap, so the index there is the real part of a complex one, which we haven't tested and which can change fast with the wavelength. The index doesn't rise from 656 nm to 486, where it is 6.06 and 5.93, so it has no Abbe number.", "Sunlight (AM1.5G) offers 52.1 mA/cm² above the band gap of 0.90 eV, of which a film 500 nm thick on a mirror, with no reflection at its front, absorbs 46.5. With only the radiative loss of a perfect absorber with that gap, a film's efficiency would be 26.2%. That is as uncertain as the absorption near the edge.", "The shift exceeds the gap that it corrects, so the strength of the absorption near the edge is uncertain. If p, d or f levels of Os form a band edge, spin–orbit coupling mixes them, which can brighten a weak or forbidden transition, though not one that parity forbids.", "Spin–orbit coupling, which is left out, narrows the least direct gap by 0.08 eV, and may move the onsets by as much."], "on_the_method": {"known_error": "In our test on pyrite, in which so large a shift was set by d levels, this method put the edge of absorption over 1 eV too high."}}, "run_times": {"this_property": ["HSE06 single point with band energies, 2 runs (4 atoms, 7×7×7 k-mesh): 16 s (bands at 3 k-points) and 19 s (bands at 1 k-point) on 16 vCPUs (Intel Xeon).", "r²SCAN single point with independent-particle optics (4 atoms, 8×8×8 k-mesh, 52 bands, k·p interpolation between the k-points): 32 s on 4 vCPUs (Intel Xeon).", "r²SCAN single point with independent-particle optics (4 atoms, 8×8×8 k-mesh, 1 k-point for the optics, 21 empty bands): 8 s on 4 vCPUs (Intel Xeon).", "Together these used 12 vCPU-minutes."]}}